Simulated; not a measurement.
{"formula": "Rb2TeBr6", "space_group": "I4/m", "property": "phonon spectrum", "method": {"name": "harmonic phonons by finite displacements in r²SCAN+rVV10", "program": "The DFT code for the forces and phonopy 4.13 for the interpolation, with our own scripts for the force constants and sums", "known_error": "In our tests of r²SCAN on insulators without moments, the highest optical frequency at Γ, without any longitudinal shift, was typically 1.3% from the measured one (91 crystals) and the entropy at 298 K 1.2% (62), with nine in ten within about 6 and 4%, but one soft polar mode was 30% too low."}, "notes": ["The force constants are from frozen waves at 4 distinct wavevectors, on a superlattice that is at least 14 Å across.", "The LO–TO splitting is from Born charges and ε∞ found by perturbation theory with r²SCAN.", "The optical frequencies at Γ are without the shift of the longitudinal modes.", "The sums over the modes are given whether or not the crystal survives to each temperature, and leave out anharmonicity and thermal expansion.", "An instability between the calculated wavevectors could be missed, as could a weak one to a uniform strain.", "The Debye temperature is that of a Debye spectrum with the same mean frequency, and can lie far from the usual one, which rests on the sound waves.", "The dispersion's lines are in the reciprocal axes of the conventional cell, and run from Γ up to the wave that doubles the primitive cell. A point with * is interpolated, which is least sure for the lowest branches, and can make a real mode imaginary. At ζ = 0 the longitudinal modes have their shift for that direction.", "Wavevectors q are in the reciprocal axes of the conventional cell.", "The values leave out spin–orbit coupling.", "The remaining notes are on the crystal's structure and ground state.", "The gap of a halide in r²SCAN+rVV10 is typically 25 to 35% too narrow, by our tests."], "caution": "Some of these results are doubtful; see the notes after them.", "values": {"has_imaginary_modes": null, "highest_frequency_cm-1": 225, "optical_frequencies_at_gamma_cm-1": [23, 23, 31, 50, 50, 52, 52, 55, 61, 63, 63, 66, 89, 89, 91, 91, 91, 92, 151, 152, 179, 192, 192, 192], "highest_longitudinal_frequency_at_gamma_cm-1": 224, "frequencies_at_zone_boundary_cm-1": {"q = (0, 0, 1)": [10, 28, 28, 33, 33, 38, 51, 51, 54, 58, 58, 67, 67, 79, 79, 81, 82, 82, 87, 87, 91, 153, 164, 173, 189, 189, 192], "q = (1/2, 1/2, 0)": [10, 29, 35, 40, 44, 44, 47, 53, 54, 55, 62, 67, 67, 71, 73, 81, 81, 82, 84, 87, 93, 152, 164, 173, 190, 191, 193], "q = (1/2, 0, 1/2)": [13, 24, 27, 36, 41, 41, 49, 50, 53, 57, 57, 60, 67, 69, 77, 79, 84, 86, 87, 88, 93, 157, 157, 174, 174, 178, 225]}, "dispersion_cm-1": {"(ζ, 0, 0)": {"ζ = 0": [0, 0, 0, 23, 23, 31, 50, 50, 53, 55, 61, 63, 63, 64, 66, 89, 89, 91, 91, 91, 92, 151, 152, 179, 192, 192, 224], "ζ = 1/2*": [18, 21, 33, 35, 37, 41, 45, 49, 50, 55, 62, 64, 67, 72, 72, 80, 87, 87, 88, 88, 90, 153, 157, 173, 175, 191, 217], "ζ = 1": [10, 28, 28, 33, 33, 38, 51, 51, 54, 58, 58, 67, 67, 79, 79, 81, 82, 82, 87, 87, 91, 153, 164, 173, 189, 189, 192]}, "(ζ, ζ, 0)": {"ζ = 0": [0, 0, 0, 23, 23, 31, 50, 50, 53, 55, 61, 63, 63, 64, 66, 89, 89, 91, 91, 91, 92, 151, 152, 179, 192, 192, 224], "ζ = 1/4*": [10, 22, 26, 33, 35, 37, 46, 50, 51, 54, 61, 65, 65, 67, 69, 83, 86, 86, 88, 90, 92, 152, 157, 176, 191, 192, 210], "ζ = 1/2": [10, 29, 35, 40, 44, 44, 47, 53, 54, 55, 62, 67, 67, 71, 73, 81, 81, 82, 84, 87, 93, 152, 164, 173, 190, 191, 193]}, "(0, 0, ζ)": {"ζ = 0": [0, 0, 0, 23, 23, 31, 50, 50, 53, 53, 55, 63, 63, 66, 71, 89, 89, 91, 91, 92, 92, 151, 152, 179, 192, 192, 223], "ζ = 1/2*": [19, 19, 19, 33, 33, 40, 45, 46, 46, 55, 55, 65, 65, 73, 74, 87, 87, 88, 89, 89, 92, 152, 156, 177, 190, 190, 209], "ζ = 1": [10, 28, 28, 33, 33, 38, 51, 51, 54, 58, 58, 67, 67, 79, 79, 81, 82, 82, 87, 87, 91, 153, 164, 173, 189, 189, 192]}}, "density_of_states": {"bin_width_cm-1": 20, "percent_of_modes": [4, 15, 21, 16, 22, 0, 0, 7, 5, 6, 3, 1]}, "mean_frequency_cm-1": 85, "mean_frequency_by_element_cm-1": {"Rb": 53, "Te": 140, "Br": 87}, "debye_temperature_of_the_mean_frequency_K": 164, "widest_gap_cm-1": 58, "branch_groups": [{"branches": 21, "range_cm-1": [0, 93], "kinetic_energy_percent": {"Br": 66, "Rb": 28}}, {"branches": 2, "range_cm-1": [151, 164], "kinetic_energy_percent": {"Br": 97}}, {"branches": 4, "range_cm-1": [172, 225], "kinetic_energy_percent": {"Br": 54, "Te": 45}}], "zero_point_energy_meV_per_atom": 15.9, "vibrational_free_energy_meV_per_atom": {"50 K": 13, "100 K": 2, "200 K": -34, "298 K": -83, "600 K": -277, "1000 K": -593}, "vibrational_entropy_J_per_K_mol_atoms": {"50 K": 13.6, "100 K": 26.8, "200 K": 42.6, "298 K": 52.3, "600 K": 69.5, "1000 K": 82.3}, "isochoric_heat_capacity_J_per_K_mol_atoms": {"50 K": 16.0, "100 K": 21.4, "200 K": 23.9, "298 K": 24.5, "600 K": 24.8, "1000 K": 24.9}, "isochoric_specific_heat_at_298_K_J_per_g_K": 0.283, "mean_on_site_force_constant_N_per_m": {"Rb": 16, "Te": 184, "Br": 48}, "rms_displacement_along_one_axis_at_298_K_Å": null, "rms_displacement_along_one_axis_at_0_K_Å": null, "rms_displacement_by_axis_at_298_K_Å": null}, "structure": {"cell": {"a": 7.484, "c": 10.95}, "sites": [["Rb", "4d", 0, 0.5, 0.25], ["Te", "2a", 0, 0, 0], ["Br", "4e", 0, 0, 0.248], ["Br", "8h", 0.2205, 0.287, 0]], "relaxed_in": "r²SCAN+rVV10", "starting_structure": "a calculated one from the Materials Project"}, "ground_state": {"method": "r²SCAN+rVV10", "program": "dft", "energy_above_hull_meV_per_atom": 0, "magnetic_order": "none"}, "notes_on_the_results": {"notes": ["The zone's boundary is listed only where a wave doubles the cell. The softest mode there has 87% of its kinetic energy on Br and 13% on Rb, and moves the atoms mostly perpendicular to c. Br moves furthest.", "A mode at Γ or on the zone's boundary is too soft, beside the calculation's noise, to be sure of its frequency or that it's real, so the displacements are unsettled and may be far off, and the sums at 50 to 200 K are less sure than the rest."]}, "run_times": {"this_property": ["r²SCAN+rVV10 single point (9 atoms, 128 k-points): 15 s on 4 vCPUs (AMD EPYC).", "r²SCAN+rVV10 single point, 39 runs: from 10 s (9 atoms, 128 k-points) to 31 s (18 atoms, 64 k-points) on 16 vCPUs, summing to 13 min.", "r²SCAN DFPT permittivity and Born charges with their ground state (9 atoms, 4×4×4 k-mesh, further k-points of its own for the field's response): 14 s on 16 vCPUs (AMD EPYC).", "phonopy, phonon spectrum and thermal properties from given force constants (9 atoms): 3 s on 4 vCPUs (AMD EPYC).", "phonopy, phonon density of states from given force constants (9 atoms): 2 s on 4 vCPUs (AMD EPYC).", "phonopy, phonon dispersion from given force constants (9 atoms): 2 s on 4 vCPUs (AMD EPYC).", "Together these used 3.5 vCPU-hours."]}}